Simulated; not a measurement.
{"formula": "La3Cu2Au3", "space_group": "Cmcm", "property": "relaxed structure and formation energy", "method": {"name": "r²SCAN", "program": "our DFT code", "known_error": "On alloys and other crystals with few anions or none in our tests, it missed measured formation enthalpies by 0.05 eV per atom and volumes by 1.5% on average. Its competing phases and elements may have used any of our builds. Put on one zero, their energies agreed within 0.13 meV per atom in nine of ten, but about one magnetic run in fifty ended in another state."}, "notes": ["A learned potential took the relaxation's first steps, and DFT finished it. No distortion of lower symmetry was looked for, except any that an order of spins or orbitals brings, so the crystal may be unstable against one.", "The values with spin–orbit coupling rest on a further run, with no atom moved. All the others leave it out. In our tests on six compounds, our DFT code and VASP differed by 0.01 eV per atom on average in the coupling's effect on the formation energy.", "The hull is built from a list of measured and predicted phases of these elements, in the same method. Most of those were relaxed by a learned potential and then loosely by DFT, which in a few left the potential's cell as it was.", "In our tests the cohesive energies of 22 transition metals missed by 0.4 eV per atom on average, and a compound carries its elements' errors in proportion.", "The states at the Fermi level are averaged over about 0.1 eV.", "A label such as La1 counts that element's sites, in the structure's order.", "The formation energy is relative to double hcp La, fcc Cu and fcc Au.", "Our list of phases has no other structure of this formula, so none was compared."], "structure": {"cell": {"a": 4.442, "b": 10.84, "c": 15.738}, "sites": [["La", "4c", 0, 0.1296, 0.25], ["La", "8f", 0, 0.399, 0.096], ["Cu", "8f", 0, 0.3006, 0.6095], ["Au", "4c", 0, 0.8406, 0.25], ["Au", "8f", 0, 0.1115, 0.0492]], "relaxed_in": "r²SCAN", "before_relaxation": {"source": "a calculated one from the Alexandria database", "space_group": "Cmcm", "cell": {"a": 4.491, "b": 10.839, "c": 15.756}, "sites": [["La", "4c", 0, 0.1359, 0.25], ["La", "8f", 0, 0.4054, 0.0976], ["Cu", "8f", 0, 0.2953, 0.6087], ["Au", "4c", 0, 0.8482, 0.25], ["Au", "8f", 0, 0.1153, 0.0472]]}}, "values": {"formation_energy_eV_per_atom": -0.648, "energy_above_hull_meV_per_atom": 31, "cohesive_energy_eV_per_atom": 4.38, "band_gap_eV": 0.0, "states_at_fermi_level_per_eV_per_atom": 0.72, "unenhanced_sommerfeld_coefficient_mJ_per_K2_per_mol_of_atoms": 1.7, "density_g_per_cm3": 9.95, "volume_Å3_per_atom": 23.68, "magnetic_order": "none", "formation_energy_with_spin_orbit_eV_per_atom": -0.67, "band_gap_with_spin_orbit_eV": 0.0, "states_at_fermi_level_with_spin_orbit_per_eV_per_atom": 0.71, "dimensions_of_bonding": 3, "is_polar": false, "nearest_neighbours_Å": {"Cu–Au": 2.6, "La–Cu": 3.11, "La–Au": 3.13}, "neighbours": {"La1": "5 Au (1 at 3.13, 2 at 3.17 and 2 at 3.19 Å), 4 Cu at 3.22 Å and 2 La at 3.79 Å", "La2": "4 Cu (2 at 3.11, 1 at 3.26 and 1 at 3.41 Å), 7 Au at 3.19 to 3.35 Å and 2 La at 3.73 and 3.79 Å", "Cu": "4 Au (2 at 2.60, 1 at 2.69 and 1 at 3.23 Å) and 6 La at 3.11 to 3.41 Å", "Au1": "2 Cu at 2.69 Å (111° apart) and 7 La (1 at 3.13, 2 at 3.19 and 4 at 3.35 Å)", "Au2": "3 Cu (2 at 2.60 and 1 at 3.23 Å), 1 Au at 2.87 Å and 6 La at 3.17 to 3.28 Å"}, "lowest_mixture_of_other_formulas": [{"formula": "LaAu", "space_group": "Cmcm", "share_of_atoms": 0.596, "formation_energy_eV_per_atom": -0.9, "structure_is_from": "the Materials Project"}, {"formula": "LaCu13", "space_group": "Fm-3c", "share_of_atoms": 0.269, "formation_energy_eV_per_atom": -0.077, "structure_is_from": "the Materials Project"}, {"formula": "La3Au4", "space_group": "R-3", "share_of_atoms": 0.135, "formation_energy_eV_per_atom": -0.904, "structure_is_by_analogy": true}], "energy_above_that_mixture_meV_per_atom": 31}, "notes_on_the_results": {"notes": ["No lower state came from starting with parallel or opposed spins."]}, "run_times": {"relaxation_and_ground_state": ["The learned potential PET-MAD, first guess at the structure, which DFT may not use (16 atoms): 17 s on 4 vCPUs (AMD EPYC).", "Our DFT code, r²SCAN single point, 2 runs (16 atoms): 38 s (96 k-points, light settings) and 78 s (30 k-points, spin-polarised) on 4 vCPUs (Intel Xeon).", "Our DFT code, r²SCAN single point, 9 runs: from 15 s (16 atoms, 96 k-points, spin-polarised, light settings) to 66 s (32 atoms, 48 k-points, spin-polarised, light settings) on 16 vCPUs, summing to 4.8 min.", "Our DFT code, r²SCAN relaxation (16 atoms, 120 k-points, 7 steps): 20 s on 16 vCPUs (AMD EPYC).", "Our DFT code, r²SCAN single point with band energies (16 atoms, 120 k-points, bands at 130 k-points): 48 s on 16 vCPUs (Intel Xeon).", "Our DFT code, r²SCAN single point with density of states (16 atoms, 54 k-points, 432-point k-mesh for the density of states): 24 s on 16 vCPUs (AMD EPYC).", "Our DFT code, r²SCAN+SOC single point with density of states (16 atoms, 54 k-points, 432-point k-mesh for the density of states): 83 s on 16 vCPUs (Intel Xeon).", "Together these used 2.2 vCPU-hours."]}}